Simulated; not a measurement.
{"formula": "Ag5Ga2Al4", "space_group": "C2/m", "property": "Bader charges", "method": {"name": "r²SCAN, with Bader's analysis of the density", "program": "our DFT code", "known_error": "In our tests on over 100 crystals, our DFT code's and VASP's mean charges of an element differed by 0.01 e in the median, and by about 0.3 e at most, in perchlorates, where our DFT code's match a calculation with all the electrons."}, "notes": ["Sites are numbered by element in the order of the structure's list, and are given only where an element's atoms differ by 0.05 e or more.", "A Bader charge is not an oxidation state: in a salt it's usually smaller, and in an alloy it also counts how the atoms share the space.", "Our own script averages the atoms' charges, and gives any maximum of the density on a bond between two like atoms of a non-metal or metalloid to those atoms.", "Electrons between the atoms, as in an electride, count as an atom's unless the density has a maximum there."], "values": {"mean_charges_e": {"Ag": -0.47, "Ga": -0.35, "Al": 0.77}, "charges_of_unlike_sites_e": {"Ag1": -0.94, "Ag2": -0.31, "Ag3": -0.4, "Al1": 0.9, "Al2": 0.64}, "mean_basin_volumes_Å3": {"Ag": 20.5, "Ga": 21.8, "Al": 13.2}}, "structure": {"cell": {"a": 18.868, "b": 3.008, "c": 7.147, "beta": 100.82}, "sites": [["Ag", "2a", 0, 0, 0], ["Ag", "4i", 0.2508, 0, 0.1764], ["Ag", "4i", 0.3756, 0, 0.8183], ["Ga", "4i", 0.3695, 0, 0.4559], ["Al", "4i", 0.1302, 0, 0.8627], ["Al", "4i", 0.494, 0, 0.3111]], "relaxed_in": "r²SCAN", "starting_structure": "a calculated one from the Alexandria database"}, "ground_state": {"method": "r²SCAN", "program": "our DFT code", "energy_above_hull_meV_per_atom": 109, "magnetic_order": "none"}, "run_times": {"this_property": ["Our DFT code, r²SCAN single point with Bader charges (11 atoms, 480 k-points): 23 s on 16 vCPUs (Intel Xeon)."]}}